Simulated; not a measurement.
{"formula": "K2AsP2", "space_group": "Fmmm", "property": "orbital make-up of the electronic states", "method": {"name": "r²SCAN+rVV10, with Löwdin's projections of the states", "program": "our DFT code", "known_error": "In our tests on 61 crystals, our DFT code and VASP agreed within 0.05 eV on a centre and 1 point on a share nine times in ten, but another choice of orbitals often changes a share by 10 to 60% of itself, and typically moves a centre by 0.1 eV, or by 0.3 for an early metal's d and 0.7 for a metal's p."}, "notes": ["Our DFT code projects the states on free atoms' orbitals, made orthogonal by Löwdin's method, and our own script averages over energy, so counts and shares are approximate.", "A shell's centre is the mean energy of the middle 80% of its filled states, over all its element's atoms, and its marks are the means around their 10% and 90% points. Its count includes its share of the bonds, so a formally empty shell has one too.", "Energies are from the valence-band top, and states are counted down to −17 eV. A shell may have gaps between its marks, so its centre is a mean and needn't be a level. Weight in a distant band can pull a mark far out, and the centre too.", "The shares of the highest filled and the lowest empty state are means over any states that are degenerate with them. Those within 0.3 eV can differ, since a flatter band nearby can outweigh that state.", "The rest of the states lies in shells that aren't named, such as most elements' outer s, or in no orbital, as between the atoms. At the lowest empty state it is so large that the named shells are a poor description. Most metals' empty p shells aren't projected on, so their neighbours' counts and shares take in part of that weight."], "caution": "The crystal's structure or ground state is in some doubt; see the notes after the results.", "structure": {"cell": {"a": 8.694, "b": 9.416, "c": 14.147}, "sites": [["K", "8f", 0.25, 0.25, 0.25], ["K", "8h", 0, 0.2299, 0], ["As", "8i", 0, 0, 0.3406], ["P", "16n", 0.2247, 0, 0.4241]], "relaxed_in": "r²SCAN+rVV10", "starting_structure": "a calculated one from the Open Quantum Materials Database"}, "values": {"filled_shells": {"K 3p": {"electrons_per_atom": 6.0, "centre_eV": -14.89, "lower_mark_eV": -15.1, "upper_mark_eV": -14.6}, "As 4s": {"electrons_per_atom": 1.7, "centre_eV": -11.1, "lower_mark_eV": -14.0, "upper_mark_eV": -5.2}, "As 4p": {"electrons_per_atom": 3.7, "centre_eV": -3.38, "lower_mark_eV": -8.5, "upper_mark_eV": -1.0}, "P 3p": {"electrons_per_atom": 3.8, "centre_eV": -3.45, "lower_mark_eV": -8.8, "upper_mark_eV": -0.9}}, "shares_within_0.3_eV_of_the_valence_band_top_percent": {"P 3p": 93, "As 4p": 1, "the rest": 7}, "shares_within_0.3_eV_of_the_conduction_band_bottom_percent": {"P 3p": 46, "As 4p": 25, "As 4s": 4, "the rest": 25}, "shares_of_the_highest_filled_state_percent": {"P 3p": 95, "the rest": 5}, "shares_of_the_lowest_empty_state_percent": {"P 3p": 44, "As 4p": 9, "the rest": 47}}, "ground_state": {"method": "r²SCAN+rVV10", "program": "our DFT code", "energy_above_hull_meV_per_atom": 15, "magnetic_order": "none"}, "notes_on_the_results": {"notes": ["The highest energy at which K 3p holds most of the states is −14.63 eV, and the next band begins 0.60 eV above that.", "The remaining notes are on the crystal's structure and ground state.", "At its size, the gap in r²SCAN+rVV10 is typically 20 to 40% too narrow, by our tests, and can be under half the real one."]}, "run_times": {"this_property": ["Our DFT code, r²SCAN+rVV10 single point with density of states (10 atoms, 5×5×5 k-mesh, 10×10×10 k-mesh for the density of states): 22 s on 16 vCPUs (Intel Xeon)."]}}